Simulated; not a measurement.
{"formula": "La8Cu3O16", "space_group": "P1", "property": "effective masses", "method": {"name": "r²SCAN without spin–orbit coupling or phonons, as the bare bands' conductivity masses, averaged over each edge's carriers at 300 K", "program": "The DFT code and BoltzTraP2 26.3.1", "known_error": "We have no test on magnets or on bands as narrow as its holes', whose masses depend strongly on the functional, and whose real carriers often hop as small polarons."}, "notes": ["A carrier's mass is the harmonic mean over directions.", "The distance to the next band is the least at one k-point, among the states within 0.1 eV of the edge.", "The moments are held in their order, which a real crystal may have lost at 300 K. Another order, even of nearly the same energy, can halve or double a heavy mass.", "The calculated cell is nearly 8 copies of a smaller one. That folds the bands, so the next band can be the same one, brought from another wavevector.", "The remaining notes are on the crystal's structure and ground state.", "r²SCAN can choose the wrong magnetic order, or give one to a crystal that really has none."], "caution": "Some of these results are doubtful; see the notes after them.", "values": {"electron_mass_mₑ": 2.6, "electron_masses_by_direction_mₑ": {"at 3° from c": 1.6, "at 28° from b": 2.2, "at 10° from the normal to the bc plane": 13}, "electron_density_of_states_mass_mₑ": 4.1, "effective_density_of_conduction_states_at_300_K_per_cm3": 2.1e+20, "distance_to_the_next_conduction_band_of_its_spin_eV": 0.09, "hole_mass_mₑ": 4.8, "hole_masses_by_direction_mₑ": {"at 19° from c": 2.8, "at 12° from the normal to the ac plane": 5.7, "at 15° from a": 10}, "hole_density_of_states_mass_mₑ": 3.8, "effective_density_of_valence_states_at_300_K_per_cm3": 1.9e+20, "distance_to_the_next_valence_band_of_its_spin_eV": 0.14}, "structure": {"cell": {"a": 7.092, "b": 7.483, "c": 8.355, "alpha": 116.67, "beta": 96.7, "gamma": 105.22}, "sites": [["La", "1a", 0, 0, 0], ["La", "1a", -0.0017, 0.4815, 0.9964], ["La", "1a", 0.0009, 0.2417, 0.4864], ["La", "1a", 0.0072, 0.7248, 0.4841], ["La", "1a", 0.5479, 0.2027, 0.1345], ["La", "1a", 0.5516, 0.6879, 0.1378], ["La", "1a", 0.5547, 0.449, 0.6226], ["La", "1a", 0.5581, 0.934, 0.6244], ["Cu", "1a", 0.2778, 0.7157, 0.8116], ["Cu", "1a", 0.2766, 0.2145, 0.8093], ["Cu", "1a", 0.2775, 0.9648, 0.3106], ["O", "1a", 0.2731, 0.8382, 0.0595], ["O", "1a", 0.2792, 0.7246, 0.3102], ["O", "1a", 0.2819, 0.4703, 0.8113], ["O", "1a", 0.2733, 0.96, 0.8094], ["O", "1a", 0.2805, 0.5954, 0.5697], ["O", "1a", 0.2734, 0.3367, 0.0536], ["O", "1a", 0.2755, 0.2052, 0.3111], ["O", "1a", 0.2821, 0.0897, 0.5591], ["O", "1a", 0.6428, 0.0979, 0.3965], ["O", "1a", 0.6454, 0.8563, 0.8952], ["O", "1a", 0.6348, 0.3466, 0.9043], ["O", "1a", 0.6499, 0.6065, 0.4044], ["O", "1a", 0.9047, 0.3286, 0.2191], ["O", "1a", 0.9107, 0.8222, 0.2163], ["O", "1a", 0.9104, 0.5675, 0.7111], ["O", "1a", 0.9204, 0.0864, 0.7212]], "relaxed_in": "r²SCAN", "starting_structure": "a calculated one from the Materials Project"}, "ground_state": {"method": "r²SCAN", "program": "dft", "energy_above_hull_meV_per_atom": 45, "magnetic_order": "antiferromagnetic"}, "notes_on_the_results": {"notes": ["The gap of these bands, 0.26 eV, is well under HSE06's, 1.17, but HSE06 can overstate the gaps of such compounds, so either may be the nearer.", "The real crystal may be a metal, without these band edges.", "The remaining notes are on the crystal's structure and ground state.", "Without a U, the gap in r²SCAN of a compound with moments on an open d shell can be several times too narrow."]}, "run_times": {"this_property": ["r²SCAN single point with band energies, 10 runs (54 atoms, 144 k-points, spin-polarised): from 3.5 min (bands at 1 k-point) to 11 min (bands at 160 k-points) on 16 vCPUs (AMD EPYC), summing to 87 min.", "BoltzTraP2, band interpolation and Boltzmann transport (54 atoms, 14 bands, 529 irreducible k-points): 6 s on 4 vCPUs (AMD EPYC).", "Together these used 23 vCPU-hours."]}}